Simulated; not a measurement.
{"formula": "Na2CrH5", "space_group": "Pnma", "property": "altermagnetism and spin splitting", "method": {"name": "r²SCAN", "program": "dft", "known_error": "Its classing of a given order agreed with a second analysis for all 137 antiferromagnets in our tests, so it is as sure as the calculated order and structure."}, "notes": ["In the calculated order, spins are opposed in all of the Cr–Cr pairs at 3.51 Å and in none at 5.01 Å. The real crystal's pattern can be another.", "The remaining notes are on the crystal's structure and ground state.", "r²SCAN can choose the wrong magnetic order, or give one to a crystal that really has none."], "caution": "The crystal's structure or ground state is in some doubt; see the notes after the results.", "structure": {"cell": {"a": 6.665, "b": 5.01, "c": 10.171}, "sites": [["Na", "4c", 0.01, 0.25, 0.2251], ["Na", "4c", 0.3516, 0.25, 0.9182], ["Cr", "4c", 0.3367, 0.25, 0.5559], ["H", "4a", 0, 0, 0], ["H", "4c", 0.2185, 0.25, 0.4028], ["H", "4c", 0.455, 0.25, 0.7029], ["H", "8d", 0.1795, 0.0108, 0.6096]], "relaxed_in": "r²SCAN", "starting_structure": "a calculated one from the Alexandria database"}, "values": {"is_altermagnet": false, "largest_spin_moment_within_a_sphere_μB": 2.07, "best_other_order_less_best_altermagnet_meV_per_magnetic_atom": -54}, "ground_state": {"method": "r²SCAN", "program": "dft", "energy_above_hull_meV_per_atom": 6, "magnetic_order": "antiferromagnetic"}, "notes_on_the_results": {"notes": ["It isn't an altermagnet, since an inversion takes one spin's atoms to the other's, which makes the two spins' bands the same at every k-point. Of the orders that were searched, the best altermagnet lies 54 meV per Cr higher. That compares the best order of each sort on the structure and k-points of the search's rougher runs, and so leaves out what each gains by relaxing.", "The remaining notes are on the crystal's structure and ground state.", "Without a U, the gap in r²SCAN of a compound with moments on an open d shell can be several times too narrow."]}}